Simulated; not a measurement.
{"formula": "InSbS4", "space_group": "Imma", "property": "lattice thermal conductivity", "of": {"temperature_K": 300}, "method": {"name": "the phonons' Boltzmann equation with three-phonon, four-phonon and isotope scattering, and wave-like tunnelling between branches, on forces from r²SCAN", "program": "The DFT code, phono3py 4.13 and FourPhonon 1.3, with our own scripts for the force constants", "known_error": "In our test of r²SCAN near 300 K on 44 crystals that are bonded in three dimensions, it lay typically 13% above single crystals' measured values and 50% above polycrystals', and one in ten was off by a factor of 2."}, "notes": ["The crystal is taken as perfectly ordered, and any mixing of its elements on one kind of site, as in a solid solution, would usually lower the conductivity, and greatly if their masses differ widely.", "The conductivity is a mean over directions, for the perfect lattice as it is at 0 K, whether or not that survives to this temperature.", "The force constants were fitted to the forces in 118 randomly displaced supercells, without the long-range forces of Born charges, for which the crystal's gap in r²SCAN is too narrow.", "The strongest bonds set the cubic forces' share, which says little of a loosely held atom.", "The carriers' medians are weighted by the heat that each mode carries, and that of the free path needn't be the product of the other two. These medians follow whichever modes still carry the heat, so more scattering can raise them.", "Branches are counted from the lowest at each wavevector.", "The phonons' mesh has 810 wavevectors, and a listed mode's share of the heat is that of all its equivalent wavevectors together. The modes nearest Γ also stand for the longer waves that the mesh misses, so their shares, and those of the lowest frequencies, depend on the mesh.", "Tunnelling between branches is in the conductivity, and is left out of the shares of the heat and of the medians.", "An element's sites are numbered in the order in which the structure lists them.", "Wavevectors q are in the reciprocal axes of the conventional cell.", "The values leave out spin–orbit coupling."], "caution": "The crystal's structure or ground state is in some doubt; see the notes after the results.", "structure": {"cell": {"a": 7.284, "b": 7.559, "c": 10.475}, "sites": [["In", "4a", 0, 0, 0], ["Sb", "4c", 0.25, 0.25, 0.25], ["S", "8h", 0, 0.0116, 0.2543], ["S", "8i", 0.249, 0.25, 0.0126]], "relaxed_in": "r²SCAN", "starting_structure": "a calculated one from the Alexandria database"}, "values": {"conductivity_W_per_m_K": 4.9, "conductivity_by_axis_W_per_m_K": {"a": 5.7, "b": 4.7, "c": 4.3}, "isotopically_pure_conductivity_W_per_m_K": 4.9, "conductivity_in_100_nm_grains_W_per_m_K": 2.7, "conductivity_by_axis_within_one_100_nm_grain_W_per_m_K": {"a": 3.3, "b": 2.5, "c": 2.3}, "frequency_below_which_heat_is_carried_in_100_nm_grains_cm-1": {"50%": 50, "90%": 155}, "percent_of_heat_by_the_lowest_three_branches_in_100_nm_grains": 72, "lattice_thermal_diffusivity_mm2_per_s": 3.1, "isochoric_heat_capacity_MJ_per_m3_K": 1.57, "heat_carriers": {"median_free_path_nm": 73, "median_speed_km_per_s": 2.3, "median_lifetime_ps": 29, "percent_of_heat_capacity_that_carries_half_the_heat": 0.64}, "frequency_below_which_heat_is_carried_cm-1": {"50%": 37, "90%": 77}, "percent_of_heat_by_frequency_cm-1": {"0 to 20": 24, "20 to 40": 30, "40 to 60": 24, "60 to 80": 13, "80 to 100": 2, "100 to 120": 0, "120 to 140": 0, "140 to 160": 1, "160 to 180": 1, "over 180": 5}, "percent_of_heat_by_branch": {"1": 23, "2": 32, "3": 28, "4": 4, "5": 3, "6": 2, "7 to 36": 7}, "modes_that_carry_the_most_heat": [{"branch": 3, "at": "q = (0, 1/9, 0)", "equivalent_wavevectors": 2, "frequency_cm-1": 19, "speed_km_per_s": 3.9, "lifetime_ps": 240, "percent_of_heat": 4.3}, {"branch": 3, "at": "q = (1/9, 0, 0)", "equivalent_wavevectors": 2, "frequency_cm-1": 24, "speed_km_per_s": 4.5, "lifetime_ps": 120, "percent_of_heat": 3.3}, {"branch": 2, "at": "q = (1/9, 0, 0)", "equivalent_wavevectors": 2, "frequency_cm-1": 14, "speed_km_per_s": 2.8, "lifetime_ps": 240, "percent_of_heat": 2.5}, {"branch": 1, "at": "q = (1/9, 1/9, 0)", "equivalent_wavevectors": 4, "frequency_cm-1": 19, "speed_km_per_s": 2.6, "lifetime_ps": 150, "percent_of_heat": 2.4}, {"branch": 3, "at": "q = (0, 0, 1/5)", "equivalent_wavevectors": 2, "frequency_cm-1": 24, "speed_km_per_s": 3.7, "lifetime_ps": 86, "percent_of_heat": 2.0}, {"branch": 3, "at": "q = (1/9, 0, 1/5)", "equivalent_wavevectors": 4, "frequency_cm-1": 36, "speed_km_per_s": 4.3, "lifetime_ps": 42, "percent_of_heat": 2.0}, {"branch": 2, "at": "q = (0, 1/9, 0)", "equivalent_wavevectors": 2, "frequency_cm-1": 13, "speed_km_per_s": 2.7, "lifetime_ps": 220, "percent_of_heat": 1.9}, {"branch": 3, "at": "q = (1/9, 1/9, 1/5)", "equivalent_wavevectors": 8, "frequency_cm-1": 38, "speed_km_per_s": 3.5, "lifetime_ps": 36, "percent_of_heat": 1.9}], "heat_capacity_weighted_anharmonic_linewidth_percent_of_frequency": 2.2, "cubic_forces_at_classical_thermal_displacements_percent_of_harmonic": 17, "four_phonon_percent_of_heat_carrying_phonons_scattering": 4, "tunnelling_percent_of_conductivity": 5}, "ground_state": {"method": "r²SCAN", "program": "dft", "energy_above_hull_meV_per_atom": 73, "magnetic_order": "none"}, "notes_on_the_results": {"notes": ["The conductivity would be 4% higher without four-phonon scattering, and unchanged in the relaxation-time approximation.", "Our own correction for the longest sound waves, which phono3py's mesh samples poorly, gives 14% of the conductivity.", "The grains' walls are taken to scatter every phonon. The conductivity in grains includes 0.22 W/(m K) of tunnelling, which was calculated again with the walls' scattering added to the modes' widths. The values by axis within one grain include tunnelling.", "Tunnelling isn't calculated again for the mean values without four-phonon scattering and with one isotope of each element, but is held at 0.23 W/(m K).", "By the fitted force constants, the lowest optical mode at Γ is 61 cm⁻¹, with 54% of its kinetic energy on Sb, 25% on In and 20% on S (15% on S2); and the lowest mode of the waves that double the cell, at q = (0, 1/2, 1/2), is 35 cm⁻¹, moving the atoms mostly along a, with 41% of its kinetic energy on Sb, 31% on S (17% on S1 and 14% on S2) and 28% on In. Under 40 cm⁻¹ the fit can be off by tens of cm⁻¹, and can hide a weak instability. A mode can be low because its atoms are heavy, so these shares needn't show which atom is held most loosely.", "A separate calculation of its harmonic spectrum, by frozen waves, found no imaginary mode at its own wavevectors.", "The remaining notes are on the crystal's structure and ground state.", "In r²SCAN, a gap as narrow as this crystal's is often half the real one, or less."]}, "run_times": {"this_property": ["Drawing of randomly displaced supercells: 1 s on 4 vCPUs (Intel Xeon).", "r²SCAN single point, 122 runs: from 10 s (48 atoms, 16 k-points) to 53 s (60 atoms, 24 k-points) on 16 vCPUs, summing to 45 min.", "phono3py and FourPhonon, phonon Boltzmann transport with three-phonon scattering and randomly sampled four-phonon processes, after a fit of force constants to given forces (12 atoms, 810 three-phonon q-points): 5.3 min on 16 vCPUs (AMD EPYC).", "Together these used 13 vCPU-hours."]}}